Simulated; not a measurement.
{"series": "Permittivity and gap: rock-salt MgO with 1 Be for Mg in 16 formula units, as a (hkl) film at 0% biaxial strain", "what_changes": "the film's plane", "about": "These values are gathered from the members' own records, and the series may have further members that aren't given here. A pair of members is compared in the methods that have both. The methods disagree on it if two put it in opposite orders, each by more than any stated margin, and it's otherwise too close to tell if one is within that margin. Signs are counted likewise. A percentage is null where the mean size is within the margin. Agreement between methods doesn't show that they're right.", "quantities": [{"quantity": "1000 over the static permittivity normal to the film", "methods_and_checks": ["DFT in VASP at 0 K, in small ordered cells, from structures that the learned potential PET-MAD proposed. Each functional has its own relaxations. Of the checks against measurements that bear on such cells, r²SCAN+rVV10 passed 2 and missed 2, as the members' records say. It missed the check of changes with doping and alloying. A doped cell is one arrangement in one shape of cell, either of which can decide the sign of a change. Measured films of about Mg₁₃Be₃O₁₆ have a permittivity of 18 (Lee and others), nearly twice MgO's, which this method misses: r²SCAN+rVV10 gives about 9.6, against MgO's 9.5."], "members": [{"member": "(001)", "note": "By formal charges, its ions' shifts give a polarisation in µC/cm² of 11.3 in r²SCAN+rVV10, 11 in PBEsol and 10.5 in the LDA.", "r²SCAN+rVV10": 102.0, "PBEsol": 95.4, "LDA": 100.4}, {"member": "(111)", "note": "By formal charges, its ions' shifts give a polarisation in µC/cm² of 11.3 in r²SCAN+rVV10, 11 in PBEsol and 10.5 in the LDA.", "r²SCAN+rVV10": 103.4, "PBEsol": 96.9, "LDA": 102.3}], "agreement": {"margin": 0.8, "all methods": {"on_each_member's_sign": {"agree": 2, "disagree": 0}, "on_each_pair's_order": {"agree": 1, "disagree": 0}}, "PBEsol against r²SCAN+rVV10": {"on_each_member's_sign": {"agree": 2, "disagree": 0}, "on_each_pair's_order": {"agree": 1, "disagree": 0}, "mean_difference": -6.55, "mean_absolute_difference_as_percent_of_the_mean_size": 6.4, "mean_absolute_difference_in_changes_between_members_as_percent_of_their_mean_size": 7.1}, "LDA against r²SCAN+rVV10": {"on_each_member's_sign": {"agree": 2, "disagree": 0}, "on_each_pair's_order": {"agree": 1, "disagree": 0}, "mean_difference": -1.35, "mean_absolute_difference_as_percent_of_the_mean_size": 1.3, "mean_absolute_difference_in_changes_between_members_as_percent_of_their_mean_size": 35.7}}}, {"quantity": "1000 over the mean static permittivity", "methods_and_checks": ["DFT in VASP at 0 K, in small ordered cells, from structures that the learned potential PET-MAD proposed. Each functional has its own relaxations. Of the checks against measurements that bear on such cells, r²SCAN+rVV10 passed 2 and missed 2, as the members' records say. It missed the check of changes with doping and alloying. A doped cell is one arrangement in one shape of cell, either of which can decide the sign of a change. Measured films of about Mg₁₃Be₃O₁₆ have a permittivity of 18 (Lee and others), nearly twice MgO's, which this method misses: r²SCAN+rVV10 gives about 9.6, against MgO's 9.5."], "members": [{"member": "(001)", "note": "By formal charges, its ions' shifts give a polarisation in µC/cm² of 11.3 in r²SCAN+rVV10, 11 in PBEsol and 10.5 in the LDA.", "r²SCAN+rVV10": 102.0, "PBEsol": 95.4, "LDA": 100.4}, {"member": "(111)", "note": "By formal charges, its ions' shifts give a polarisation in µC/cm² of 11.3 in r²SCAN+rVV10, 11 in PBEsol and 10.5 in the LDA.", "r²SCAN+rVV10": 102.0, "PBEsol": 95.4, "LDA": 100.4}], "agreement": {"margin": 0.8, "all methods": {"on_each_member's_sign": {"agree": 2, "disagree": 0}, "on_each_pair's_order": {"agree": 0, "disagree": 0, "too_close_to_tell": 1}}, "PBEsol against r²SCAN+rVV10": {"on_each_member's_sign": {"agree": 2, "disagree": 0}, "on_each_pair's_order": {"agree": 0, "disagree": 0, "too_close_to_tell": 1}, "mean_difference": -6.6, "mean_absolute_difference_as_percent_of_the_mean_size": 6.5, "mean_absolute_difference_in_changes_between_members_as_percent_of_their_mean_size": null}, "LDA against r²SCAN+rVV10": {"on_each_member's_sign": {"agree": 2, "disagree": 0}, "on_each_pair's_order": {"agree": 0, "disagree": 0, "too_close_to_tell": 1}, "mean_difference": -1.6, "mean_absolute_difference_as_percent_of_the_mean_size": 1.6, "mean_absolute_difference_in_changes_between_members_as_percent_of_their_mean_size": null}}}, {"quantity": "the permittivity between fields of ±1 MV/cm normal to the film", "methods_and_checks": ["DFT in VASP at 0 K, in small ordered cells, from structures that the learned potential PET-MAD proposed. Each functional has its own relaxations. For such cells it has no check against measurements. A doped cell is one arrangement in one shape of cell, either of which can decide the sign of a change."], "members": [{"member": "(001)", "r²SCAN+rVV10": 9.8, "PBEsol": 10.5, "LDA": 9.95}, {"member": "(111)", "r²SCAN+rVV10": 9.67, "PBEsol": 10.3, "LDA": 9.77}], "agreement": {"margin": 0.3, "all methods": {"on_each_member's_sign": {"agree": 2, "disagree": 0}, "on_each_pair's_order": {"agree": 0, "disagree": 0, "too_close_to_tell": 1}}, "PBEsol against r²SCAN+rVV10": {"on_each_member's_sign": {"agree": 2, "disagree": 0}, "on_each_pair's_order": {"agree": 0, "disagree": 0, "too_close_to_tell": 1}, "mean_difference": 0.665, "mean_absolute_difference_as_percent_of_the_mean_size": 6.8, "mean_absolute_difference_in_changes_between_members_as_percent_of_their_mean_size": null}, "LDA against r²SCAN+rVV10": {"on_each_member's_sign": {"agree": 2, "disagree": 0}, "on_each_pair's_order": {"agree": 0, "disagree": 0, "too_close_to_tell": 1}, "mean_difference": 0.125, "mean_absolute_difference_as_percent_of_the_mean_size": 1.3, "mean_absolute_difference_in_changes_between_members_as_percent_of_their_mean_size": null}}}, {"quantity": "the gap, in eV", "methods_and_checks": ["DFT in VASP at 0 K, in small ordered cells, from structures that the learned potential PET-MAD proposed. Each functional has its own relaxations, but for the hybrids and any G₀W₀, which are on the r²SCAN+rVV10 structures. Of the checks against measurements that bear on such cells, HSE06 passed 1 and missed none, as the members' records say. A doped cell is one arrangement in one shape of cell, either of which can decide the sign of a change."], "members": [{"member": "(001)", "r²SCAN+rVV10": 5.59, "PBEsol": 4.53, "LDA": 4.93, "HSE06": 6.52, "dielectric-dependent hybrid": 7.93}, {"member": "(111)", "r²SCAN+rVV10": 5.59, "PBEsol": 4.53, "LDA": 4.93, "HSE06": 6.52, "dielectric-dependent hybrid": 7.93}], "agreement": {"margin": 0.02, "all methods": {"on_each_member's_sign": {"agree": 2, "disagree": 0}, "on_each_pair's_order": {"agree": 0, "disagree": 0, "too_close_to_tell": 1}}, "PBEsol against r²SCAN+rVV10": {"on_each_member's_sign": {"agree": 2, "disagree": 0}, "on_each_pair's_order": {"agree": 0, "disagree": 0, "too_close_to_tell": 1}, "mean_difference": -1.06, "mean_absolute_difference_as_percent_of_the_mean_size": 19.0, "mean_absolute_difference_in_changes_between_members_as_percent_of_their_mean_size": null}, "LDA against r²SCAN+rVV10": {"on_each_member's_sign": {"agree": 2, "disagree": 0}, "on_each_pair's_order": {"agree": 0, "disagree": 0, "too_close_to_tell": 1}, "mean_difference": -0.66, "mean_absolute_difference_as_percent_of_the_mean_size": 11.8, "mean_absolute_difference_in_changes_between_members_as_percent_of_their_mean_size": null}, "HSE06 against r²SCAN+rVV10": {"on_each_member's_sign": {"agree": 2, "disagree": 0}, "on_each_pair's_order": {"agree": 0, "disagree": 0, "too_close_to_tell": 1}, "mean_difference": 0.93, "mean_absolute_difference_as_percent_of_the_mean_size": 16.6, "mean_absolute_difference_in_changes_between_members_as_percent_of_their_mean_size": null}, "dielectric-dependent hybrid against r²SCAN+rVV10": {"on_each_member's_sign": {"agree": 2, "disagree": 0}, "on_each_pair's_order": {"agree": 0, "disagree": 0, "too_close_to_tell": 1}, "mean_difference": 2.34, "mean_absolute_difference_as_percent_of_the_mean_size": 41.9, "mean_absolute_difference_in_changes_between_members_as_percent_of_their_mean_size": null}}}]}